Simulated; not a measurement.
{"formula": "MgSc3Zr2N6", "space_group": "C2/m", "property": "relaxed structure and formation energy", "method": {"name": "r²SCAN", "program": "dft", "known_error": "On compounds other than oxides and halides in our tests, it missed measured formation enthalpies by 0.06 eV per atom and volumes by 1.6% on average. Its competing phases and elements may have used any of our builds. Put on one zero, their energies agreed within 0.13 meV per atom in nine of ten, but about one magnetic run in fifty ended in another state."}, "notes": ["A learned potential took the relaxation's first steps, and DFT finished it. No distortion of lower symmetry was looked for, except any that an order of spins or orbitals brings, so the crystal may be unstable against one.", "The hull is built from a list of measured and predicted phases of these elements, in the same method. Most of those were relaxed by a learned potential and then loosely by DFT, which in a few left the potential's cell as it was.", "In our tests the cohesive energies of 22 transition metals missed by 0.4 eV per atom on average, and a compound carries its elements' errors in proportion.", "The states at the Fermi level are averaged over about 0.1 eV.", "A label such as Sc1 counts that element's sites, in the structure's order.", "Our list of phases has no other structure of this formula, so none was compared."], "structure": {"cell": {"a": 13.883, "b": 3.198, "c": 6.384, "beta": 103.43}, "sites": [["Mg", "2a", 0, 0, 0], ["Sc", "2c", 0, 0, 0.5], ["Sc", "4i", 0.3371, 0, 0.1652], ["Zr", "4i", 0.3377, 0, 0.6738], ["N", "4i", 0.1666, 0, 0.5815], ["N", "4i", 0.1676, 0, 0.0852], ["N", "4i", 0.4983, 0, 0.7451]], "relaxed_in": "r²SCAN", "before_relaxation": {"source": "a calculated one from the Alexandria database", "space_group": "C2/m", "cell": {"a": 13.963, "b": 3.214, "c": 6.421, "beta": 103.39}, "sites": [["Mg", "2a", 0, 0, 0], ["Sc", "2c", 0, 0, 0.5], ["Sc", "4i", 0.337, 0, 0.1653], ["Zr", "4i", 0.3375, 0, 0.6732], ["N", "4i", 0.1662, 0, 0.5825], ["N", "4i", 0.1676, 0, 0.0842], ["N", "4i", 0.4987, 0, 0.7454]]}}, "values": {"formation_energy_eV_per_atom": -1.966, "energy_above_hull_meV_per_atom": 13, "cohesive_energy_eV_per_atom": 6.46, "band_gap_eV": 0.0, "states_at_fermi_level_per_eV_per_atom": 0.13, "unenhanced_sommerfeld_coefficient_mJ_per_K2_per_mol_of_atoms": 0.31, "density_g_per_cm3": 5.13, "volume_Å3_per_atom": 11.49, "magnetic_order": "none", "dimensions_of_bonding": 3, "is_polar": false, "nearest_neighbours_Å": {"Zr–N": 2.17, "Sc–N": 2.22, "Mg–N": 2.26}, "neighbours": {"Mg": "6 N (2 at 2.26 and 4 at 2.28 Å) [MgN₆ octahedron]", "Sc1 and Sc2": "6 N at 2.22 to 2.29 Å, 6 Sc at 3.16 to 3.24 Å, 4 Zr at 3.14 to 3.27 Å and 2 Mg at 3.15 to 3.19 Å [ScN₆ octahedron]", "Zr": "6 N at 2.17 to 2.31 Å, 2 Mg at 3.13 Å, 6 Sc at 3.14 to 3.27 Å and 4 Zr (2 at 3.20 and 2 at 3.30 Å) [ZrN₆ octahedron]", "N1": "3 Sc (1 at 2.25 and 2 at 2.28 Å) and 3 Zr (2 at 2.27 and 1 at 2.31 Å)", "N2": "2 Zr at 2.23 Å, 3 Sc (2 at 2.25 and 1 at 2.29 Å) and 1 Mg at 2.26 Å", "N3": "1 Zr at 2.17 Å, 3 Sc (1 at 2.22 and 2 at 2.24 Å) and 2 Mg at 2.28 Å"}, "shortest_distances_of_other_pairs_Å": {"Mg–Mg": 3.2}, "lowest_mixture_of_other_formulas": [{"formula": "Sc3ZrN4", "space_group": "Cmmm", "share_of_atoms": 0.667, "formation_energy_eV_per_atom": -2.163, "structure_is_from": "Alexandria"}, {"formula": "MgZrN2", "space_group": "I4_1/amd", "share_of_atoms": 0.333, "formation_energy_eV_per_atom": -1.609, "structure_is_from": "the Materials Project"}], "energy_above_that_mixture_meV_per_atom": 13}, "notes_on_the_results": {"notes": ["Through its 6 N, Mg shares edges with 2 Mg, 6 Sc and 4 Zr, and corners with 6 Sc. Through its 6 N, Sc1 shares edges with 2 Mg, 6 Sc and 4 Zr, and corners with 4 Mg and 2 Zr. Through its 6 N, Sc2 shares edges with 2 Mg, 6 Sc and 4 Zr, and corners with 1 Mg and 5 Zr. Through its 6 N, Zr shares edges with 2 Mg, 6 Sc and 4 Zr, and corners with 6 Sc.", "The formation energy is relative to hcp Mg, hcp Sc (ferromagnetic in r²SCAN, unlike the real metal; the moments lower that metal by about 40 meV per Sc atom), ω-Zr (lower in r²SCAN than its usual form) and N₂ molecules.", "No lower state came from starting with parallel spins."]}, "run_times": {"relaxation_and_ground_state": ["The learned potential PET-MAD, first guess at the structure, which DFT may not use (12 atoms): 16 s on 4 vCPUs (AMD EPYC).", "r²SCAN single point, 2 runs (12 atoms): 13 s (270 k-points, light settings) and 16 s (80 k-points, spin-polarised) on 4 vCPUs (AMD EPYC).", "r²SCAN single point, 3 runs (12 atoms): from 8 s (270 k-points, spin-polarised, light settings) to 12 s (756 k-points) on 16 vCPUs (AMD EPYC), summing to 31 s.", "r²SCAN relaxation, 2 runs (12 atoms): 11 s (288 k-points, 5 steps) and 21 s (756 k-points, 3 steps) on 16 vCPUs (AMD EPYC).", "r²SCAN single point with band energies (12 atoms, 288 k-points, bands at 463 k-points): 14 s on 16 vCPUs (AMD EPYC).", "Together these used 24 vCPU-minutes."]}}